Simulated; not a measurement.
{"property": "formation energy and charge levels of a defect in a 2D semiconductor or insulator", "host": "monolayer SnS₂ (1T)", "formula": "SnS2", "defect": "Os on a site of Sn", "symbol": "Os_Sn", "series": ["Atoms on a site of Sn, in monolayer SnS₂, with what is put in changing", "Monolayers with Os on the site of a cation, with the host changing"], "method": "Plane-wave PAW DFT in our DFT code, on a free-standing monolayer that repeats only in its plane, with no symmetry and no vibrations. r²SCAN+rVV10 made 63 rough relaxations in a cell of 36 sites at one k-point, from different sites, remade bonds, random moves and net spins, and from the lowest neutral shapes among 120 relaxations in a learned potential. The search had no starts from the learned potential PET-MAD. In 3,051 other cases its starts gave a neutral form over 0.1 eV (4% of a typical gap) below the other first starts' in 1.0%, and such a form of another defect in 2.4%. That test covered only neutral states. r²SCAN+rVV10 relaxed the lowest few at each charge in the main cell of 108 sites at Γ, and HSE06, which has no dispersion here, relaxed the lowest few of those, and each charge's shape at the next. r²SCAN+rVV10 also tried HSE06's lowest. rev-vdW-DF2 relaxed only r²SCAN+rVV10's lowest, or failing that HSE06's. Each of these three functionals has its own lattice, which is held. Forces were brought under 0.025 eV/Å. The charges from −2 to +2 were tried. The screened hybrid is a single point on HSE06's structure. It is r²SCAN with a share of exact exchange that follows the sheet's calculated screening, from 13% at short range to 100% at long range. Spin–orbit coupling is only in the values that name it, which are single points with any moment along the normal. Each listed charge's lowest state in the main cell was tested by our DFT code's search for lower electronic states. A charged cell is corrected to a lone defect by our own form of the dielectric-slab correction (after Komsa and others, Phys. Rev. X 4, 031044), with r²SCAN+rVV10's static polarisabilities and the far atoms' potentials.", "lab_check_and_known_error": "This kind missed its lab check for levels, sites and ionisation energies, and passed it for the type of doping. The levels were measured by tunnelling in Mo and W dichalcogenides on substrates, while these sheets are free, and are themselves uncertain by 0.1 to 0.35 eV. With spin–orbit shifts added, HSE06's one-electron levels missed 21 measured depths by 0.30 eV on average (14% of the gap, against a mark of 10%), mostly by being shallower, and ordered 87% of clearly different pairs rightly. Its charge transition levels missed 12 by 0.29 eV (15%), the screened hybrid's by 0.27 (14%), and both ordered only 55% rightly. HSE06 had the measured type of doping in 24 of 26 cases, and the site, shape or spin in 10 of 14, some of them measured on thicker crystals, and two hosts' ionisation energies missed by 3% on average. Before doubtful measurements were set aside those were 25 of 29, 10 of 15 and, for three hosts, 6%. No formation energy was checked against a measurement. In r²SCAN+rVV10, and mostly in Mo and W dichalcogenides, a cell about twice as large moved formation energies and levels by 0.02 eV on average (under 1% of the mean energy or gap), though a shallow carrier's can move by 0.2. In that functional VASP repeated 49 formation energies to 0.02 eV on average (0.7% of their mean size), and 99 levels to under 0.01 eV (0.3% of the gap). In 59 cases from across this kind, a search with three times the starts found an HSE06 state that was over 0.1 eV lower (4% of a typical gap) at 10 of 195 charges, by up to 0.85 eV, though at none in a Mo or W dichalcogenide.", "definitions": "A defect counts as named while its guests stay near their sites and no other atom leaves its own by most of a bond. Other defects of the same atoms, such as swaps, weren't searched in full. Charge transition levels are thermodynamic, between the lowest shapes and spins found at each charge, and include the weakly screened energy of charging a sheet in vacuum. Of the band gaps, only the screened hybrid's and G₀W₀'s have that energy too, so a level just beyond another method's edge (a negative depth) can be inside a free sheet's gap. The screened hybrid's depths can be a few tenths of an eV too large, as its gap is mostly wider than G₀W₀'s and lacks spin–orbit coupling. A substrate or a dielectric would narrow the gap, and make donors and acceptors shallower. A carrier spreads over the cell if its mean weight on the outer half of the atoms is over 60% of that on all. A charge that is only such a carrier isn't counted, and a method that doesn't hold a charge has no value for its levels. A defect that is positive at mid-gap acts as a donor, and one that is negative as an acceptor, while a neutral one may still be a deep trap. There two charges are given where a level lies within 0.1 eV, and a neutral defect's spread carrier counts as given up. The screening length is 2π times the in-plane polarisability. One-electron levels are Kohn–Sham eigenvalues above that method's valence band, aligned by the far atoms with no charge correction. They're among the ten bands on either side of the last filled one, less those that spread over the cell. Without spin or spin–orbit coupling each holds two electrons. HSE06's solid reservoirs have r²SCAN+rVV10's cells, which are scaled to its own minimum unless they hold layers, chains or molecules. In a limit that is rich in one of the host's elements, the monolayer sets the other's, and no further compound is considered. A method in which the monolayer is unstable against its elements has no such limits. Heights count from the bent sheet, and nearest atoms are in Å from the defect's middle, with z along the normal. Moments are Hirshfeld's. A small v is a vacancy.", "notes": ["HSE06 suits metals poorly, so its formation energies that rest on metallic Os are less sure, though the levels don't rest on that. In HSE06, r²SCAN+rVV10 and rev-vdW-DF2 that metal has a cohesion of about 7.5, 8.6 and 8.7 eV an atom.", "In HSE06 and the screened hybrid the charge +2 isn't listed as stable, since it's the lowest only at Fermi levels where the perfect sheet itself traps carriers, or within 0.05 eV of those."], "host_values": {"lattice_constants_Å": {"HSE06": [3.66], "r²SCAN+rVV10": [3.655], "rev-vdW-DF2": [3.683]}, "bonds_in_HSE06_Å": {"Sn–S": [2.56]}, "band_gap_eV": {"HSE06": 2.52, "screened hybrid": 3.58, "r²SCAN+rVV10": 1.95, "rev-vdW-DF2": 1.48, "r²SCAN+rVV10 with spin–orbit coupling": 1.96, "G₀W₀ from r²SCAN, on HSE06's structure": 3.38}, "valence_band_from_the_vacuum_eV": {"HSE06": -7.44, "screened hybrid": -8.03, "r²SCAN+rVV10": -7.11, "rev-vdW-DF2": -6.95, "r²SCAN+rVV10 with spin–orbit coupling": -7.11}, "static_screening_length_in_r²SCAN+rVV10_Å": 46.2, "carriers_trapped_by_the_perfect_sheet": {"about": "In the same cells and methods, the sheet with no defect was searched for a pair of holes or of electrons that traps itself, from joined atoms and broken bonds, and in HSE06 for a single carrier, from a few distortions. A positive depth means that they are lower trapped than in the band, and a negative one that the state is metastable. No barrier to trapping was calculated, and none of this was checked against a measurement.", "states": [{"carriers": "two holes", "structure_in_HSE06": "Of the host's atoms, these have drawn together: S–S from 3.66 to 2.11 Å. Of the host's atoms, these have drawn apart: S–Sn from 2.56 to 3.73 Å and S–Sn from 2.56 to 3.74 Å. The sheet bends by 0.2 Å across the cell.", "transition": "(+2/0)", "above_the_valence_band_eV": {"HSE06": 0.08, "screened hybrid": 0.51, "r²SCAN+rVV10": -0.37}}]}, "formation_energy_eV_per_formula_unit": {"HSE06": -1.36, "r²SCAN+rVV10": -1.38, "rev-vdW-DF2": -1.11}}, "formation_energy_when_neutral_eV": {"from hcp Os and α-Sn": {"HSE06": 0.86, "r²SCAN+rVV10": 1.17, "rev-vdW-DF2": 0.95}, "on the two limits": "They are lower bounds, since a guest's own compounds with the host's elements may form first, which can raise them by several eV.", "Sn-rich, with Os from hcp Os": {"HSE06": 0.86, "r²SCAN+rVV10": 1.17, "rev-vdW-DF2": 0.95}, "S-rich, with Os from hcp Os": {"HSE06": -0.5, "r²SCAN+rVV10": -0.21, "rev-vdW-DF2": -0.16}}, "charge_with_the_Fermi_level_at_mid_gap": {"HSE06": "0", "screened hybrid": "0", "r²SCAN+rVV10": "0", "rev-vdW-DF2": "0 or -1"}, "charges_stable_within_the_gap": {"HSE06": [1, 0, -1], "screened hybrid": [1, 0, -1, -2]}, "charge_transition_levels": [{"transition": "(+2/+1)", "caution": "Some of these results are doubtful; see the notes after them.", "from_the_vacuum_eV": {"HSE06": -7.43, "screened hybrid": -7.67, "r²SCAN+rVV10": -7.82, "rev-vdW-DF2": -7.65, "r²SCAN+rVV10 with spin–orbit coupling": -7.8}, "above_the_valence_band_eV": {"HSE06": 0.02, "screened hybrid": 0.36, "r²SCAN+rVV10": -0.71, "rev-vdW-DF2": -0.7, "r²SCAN+rVV10 with spin–orbit coupling": -0.69}, "below_the_conduction_band_eV": {"HSE06": 2.51, "screened hybrid": 3.23, "r²SCAN+rVV10": 2.66, "rev-vdW-DF2": 2.19, "r²SCAN+rVV10 with spin–orbit coupling": 2.65}, "notes_on_the_results": {"caution": ["In HSE06 and the screened hybrid the perfect sheet's own level for trapped holes is deeper than this one or within 0.2 eV of it, so in this step the defect holds them little better, if at all. At the charge +2 the same atoms were 0.2 eV lower as another defect, in HSE06, which isn't counted."]}}, {"transition": "(+1/0)", "from_the_vacuum_eV": {"HSE06": -7.04, "screened hybrid": -7.08, "r²SCAN+rVV10": -6.9, "rev-vdW-DF2": -6.88, "r²SCAN+rVV10 with spin–orbit coupling": -6.93}, "above_the_valence_band_eV": {"HSE06": 0.4, "screened hybrid": 0.94, "r²SCAN+rVV10": 0.21, "rev-vdW-DF2": 0.07, "r²SCAN+rVV10 with spin–orbit coupling": 0.19}, "below_the_conduction_band_eV": {"HSE06": 2.12, "screened hybrid": 2.64, "r²SCAN+rVV10": 1.74, "rev-vdW-DF2": 1.42, "r²SCAN+rVV10 with spin–orbit coupling": 1.77}}, {"transition": "(0/-1)", "from_the_vacuum_eV": {"HSE06": -6.05, "screened hybrid": -6.09, "r²SCAN+rVV10": -6.01, "rev-vdW-DF2": -6.13, "r²SCAN+rVV10 with spin–orbit coupling": -5.97}, "above_the_valence_band_eV": {"HSE06": 1.39, "screened hybrid": 1.94, "r²SCAN+rVV10": 1.1, "rev-vdW-DF2": 0.82, "r²SCAN+rVV10 with spin–orbit coupling": 1.14}, "below_the_conduction_band_eV": {"HSE06": 1.13, "screened hybrid": 1.65, "r²SCAN+rVV10": 0.85, "rev-vdW-DF2": 0.67, "r²SCAN+rVV10 with spin–orbit coupling": 0.82}}, {"transition": "(-1/-2)", "from_the_vacuum_eV": {"HSE06": -4.65, "screened hybrid": -4.66, "r²SCAN+rVV10": -4.71, "rev-vdW-DF2": -4.99, "r²SCAN+rVV10 with spin–orbit coupling": -4.7}, "above_the_valence_band_eV": {"HSE06": 2.79, "screened hybrid": 3.36, "r²SCAN+rVV10": 2.41, "rev-vdW-DF2": 1.95, "r²SCAN+rVV10 with spin–orbit coupling": 2.42}, "below_the_conduction_band_eV": {"HSE06": -0.27, "screened hybrid": 0.22, "r²SCAN+rVV10": -0.45, "rev-vdW-DF2": -0.47, "r²SCAN+rVV10 with spin–orbit coupling": -0.46}}], "agreement_of_the_methods": "HSE06, r²SCAN+rVV10 and rev-vdW-DF2 agree on the sign of the formation energy from the elements, and span 0.31 eV, or 26% of the largest. HSE06, screened hybrid, r²SCAN+rVV10 and rev-vdW-DF2 agree on its charge at mid-gap, though a level lies close to there. From the vacuum, the 4 functionals' (+2/+1) levels span 0.39 eV, or 15% of HSE06's gap. From the vacuum, the 4 functionals' (+1/0) levels span 0.20 eV, or 8% of HSE06's gap. From the vacuum, the 4 functionals' (0/-1) levels span 0.12 eV, or 5% of HSE06's gap. From the vacuum, the 4 functionals' (-1/-2) levels span 0.34 eV, or 13% of HSE06's gap.", "states": [{"charge": 2, "method": "HSE06", "net_spin_μB": 2, "structure": "One Os lies 0.08 Å along the normal and 0.06 Å sideways from a site of Sn, with 6 S at 2.32 (×2), 2.35, 2.39 and 2.41 (×2) Å. Of the host's atoms, these have drawn together: S–S from 3.66 to 2.05 Å. Of the host's atoms, these have drawn apart: S–Sn from 2.56 to 3.65 Å and S–Sn from 2.56 to 3.71 Å.", "largest_moments_μB": ["Os 1.25", "S 0.12", "S 0.11", "S 0.07", "S 0.06", "S 0.06", "S 0.05"], "Bader_charges_e": ["Os +1.02"], "one_electron_levels_in_the_gap_eV": {"HSE06": ["0.01: up, filled, 75% on S, 15% on Os, 9% on Sn", "0.05: up, filled, 74% on S, 20% on Os, 6% on Sn", "0.25: down, filled, 60% on S, 29% on Os, 10% on Sn", "1.36: down, empty, 44% on Os, 43% on S, 12% on Sn", "1.78: down, empty, 46% on Os, 45% on S, 9% on Sn"], "r²SCAN+rVV10 with spin–orbit coupling": ["0.07: filled", "0.17: filled", "0.32: filled", "0.76: empty", "1.13: empty"]}, "charge_correction_eV": 2.4, "nearest_atoms": ["Os 0.00 0.00 -0.12", "S -0.55 1.46 1.70", "S -1.58 -0.31 1.67", "S -0.11 -1.92 -1.42", "S 1.63 1.08 -1.37", "S 1.68 -0.96 1.20", "S -1.80 1.05 -1.32", "Sn 1.82 -3.16 -0.10", "Sn 3.65 0.03 -0.09", "Sn -3.77 0.16 0.04", "Sn -2.03 3.21 0.02", "Sn -1.89 -3.37 -0.30", "Sn 2.00 3.33 -0.25"], "next_states_found": [{"higher_by_eV": {"HSE06": 0.08}, "net_spin_μB": 2, "structure": "One S lies 0.32 Å outwards and 1.03 Å sideways from a site of S, with 1 S at 2.12 Å and 2 Sn at 2.59 and 2.75 Å. From it, that site's other neighbours are 1 Sn at 3.92 Å. One Os lies 0.16 Å along the normal and 0.14 Å sideways from a site of Sn, with 6 S at 2.33 (×2), 2.39 (×3) and 2.44 Å. Around a taken site of Sn, S–S has closed from 3.66 to 3.14 Å. Those two sites are 4.46 Å apart. Of the host's atoms, these have drawn apart: S–Sn from 2.56 to 3.54 Å. The sheet bends by 0.2 Å across the cell."}, {"higher_by_eV": {"HSE06": 0.59}, "net_spin_μB": 0, "structure": "One Os lies 0.49 Å along the normal and 0.19 Å sideways from a site of Sn, with 6 S at 2.10, 2.29 (×2), 2.40 (×2) and 2.70 Å. Around a taken site of Sn, S–S has closed from 3.66 to 3.12 Å and S–S has closed from 3.66 to 3.18 Å (×2). Of the host's atoms, these have drawn apart: S–Sn from 2.56 to 3.11 Å (×2)."}]}, {"charge": 1, "method": "HSE06", "net_spin_μB": 3, "structure": "One Os lies 0.22 Å along the normal from a site of Sn, with 6 S at 2.31 (×3) and 2.45 (×3) Å.", "largest_moments_μB": ["Os 1.64", "S 0.20", "S 0.18", "S 0.17", "S 0.10", "S 0.10", "S 0.09"], "Bader_charges_e": ["Os +1.17"], "one_electron_levels_in_the_gap_eV": {"HSE06": ["1.13 (×2): down, empty, 48% on S, 38% on Os, 14% on Sn", "1.58: down, empty, 48% on S, 44% on Os, 8% on Sn"], "r²SCAN+rVV10 with spin–orbit coupling": ["0.51: empty", "0.71: empty", "0.98: empty"]}, "charge_correction_eV": 0.59, "nearest_atoms": ["Os 0.00 0.00 -0.24", "S 0.00 -1.97 -1.42", "S 1.71 1.00 -1.42", "S -1.66 -0.96 1.29", "S 0.00 1.92 1.29", "S -1.72 1.00 -1.42", "S 1.66 -0.96 1.29", "Sn -1.82 3.20 0.02", "Sn 1.82 3.20 0.02", "Sn -3.68 -0.02 0.02", "Sn 3.68 -0.02 0.03", "Sn 1.86 -3.17 0.03", "Sn -1.86 -3.17 0.03"], "next_states_found": [{"higher_by_eV": {"HSE06": 0.05}, "net_spin_μB": 1, "structure": "One Os lies 0.09 Å along the normal from a site of Sn, with 6 S at 2.32 (×2), 2.37 and 2.39 (×3) Å. Of the host's atoms, these have drawn together: S–S from 3.66 to 2.05 Å. Of the host's atoms, these have drawn apart: S–Sn from 2.56 to 3.65 Å and S–Sn from 2.56 to 3.67 Å."}, {"higher_by_eV": {"HSE06": 0.21}, "net_spin_μB": 1, "structure": "One Os lies 0.32 Å along the normal and 0.05 Å sideways from a site of Sn, with 6 S at 2.24, 2.29 (×2), 2.45 (×2) and 2.51 Å."}]}, {"charge": 0, "method": "HSE06", "net_spin_μB": 2, "structure": "One Os lies on a site of Sn, with 6 S at 2.38 (×4) and 2.40 (×2) Å.", "largest_moments_μB": ["Os 1.37", "S 0.06", "S 0.06", "S 0.06", "S 0.06", "S 0.05", "S 0.05"], "Bader_charges_e": ["Os +1.11"], "one_electron_levels_in_the_gap_eV": {"HSE06": ["0.13: up, filled, 73% on S, 17% on Os, 9% on Sn", "0.40: down, filled, 58% on S, 32% on Os, 10% on Sn", "1.42: down, empty, 43% on Os, 42% on S, 15% on Sn", "1.85: down, empty, 52% on Os, 39% on S, 9% on Sn"], "r²SCAN+rVV10 with spin–orbit coupling": ["0.09 (×2): filled", "0.22: filled", "0.49: filled", "0.83: empty", "1.19: empty"]}, "nearest_atoms": ["Os 0.00 0.00 -0.01", "S -1.71 -0.99 1.31", "S 1.72 0.99 -1.32", "S 1.70 -0.98 1.37", "S -1.70 0.98 -1.37", "S 0.00 1.96 1.37", "S 0.00 -1.96 -1.38", "Sn -1.82 3.16 0.01", "Sn 1.83 -3.16 0.00", "Sn -1.83 -3.16 -0.03", "Sn -3.65 0.00 -0.03", "Sn 1.83 3.16 0.03", "Sn 3.65 0.00 0.03"], "next_states_found": [{"higher_by_eV": {"HSE06": 0.32}, "net_spin_μB": 0, "structure": "One Os lies 0.25 Å along the normal from a site of Sn, with 6 S at 2.29 (×3) and 2.44 (×3) Å."}]}, {"charge": -1, "method": "HSE06", "net_spin_μB": 1, "structure": "One Os lies on a site of Sn, with 6 S at 2.38 Å.", "largest_moments_μB": ["Os 0.78"], "Bader_charges_e": ["Os +0.97"], "one_electron_levels_in_the_gap_eV": {"HSE06": ["0.06 (×4): up, filled, 92% on S, 6% on Sn", "0.34: up, filled, 61% on S, 33% on Os, 6% on Sn", "0.51 (×2): up, filled, 55% on S, 34% on Os, 11% on Sn", "0.07 (×3): down, filled, 92% on S, 7% on Sn", "0.10: down, filled, 94% on S", "0.75 (×2): down, filled, 49% on S, 40% on Os, 12% on Sn", "2.30: down, empty, 49% on Os, 39% on S, 12% on Sn"], "r²SCAN+rVV10 with spin–orbit coupling": ["0.06 (×7): filled", "0.12 (×2): filled", "0.42: filled", "0.50: filled", "0.64 (×2): filled", "0.88: filled", "1.53: empty"]}, "charge_correction_eV": 0.6, "nearest_atoms": ["Os 0.00 0.00 0.00", "S 0.00 1.97 1.34", "S 1.71 0.99 -1.34", "S 1.71 -0.99 1.34", "S 0.00 -1.97 -1.34", "S -1.71 -0.99 1.34", "S -1.71 0.99 -1.34", "Sn -1.81 3.14 0.00", "Sn 3.63 0.00 0.00", "Sn 1.81 3.14 0.00", "Sn -3.63 0.00 0.00", "Sn 1.82 -3.14 0.00", "Sn -1.82 -3.14 0.00"]}, {"charge": -2, "method": "HSE06", "net_spin_μB": 0, "structure": "One Os lies on a site of Sn, with 6 S at 2.37 Å.", "Bader_charges_e": ["Os +0.84"], "one_electron_levels_in_the_gap_eV": {"HSE06": ["0.16: filled, 93% on S, 7% on Sn", "0.19 (×3): filled, 92% on S, 8% on Sn", "0.22 (×2): filled, 92% on S, 7% on Sn", "0.27: filled, 94% on S", "1.07 (×2): filled, 44% on S, 42% on Os, 14% on Sn", "1.37: filled, 50% on Os, 42% on S, 8% on Sn"], "r²SCAN+rVV10 with spin–orbit coupling": ["0.16 (×8): filled", "0.21 (×2): filled", "0.26 (×2): filled", "0.87 (×2): filled", "0.99 (×2): filled", "1.40 (×2): filled"]}, "charge_correction_eV": 2.41, "nearest_atoms": ["Os 0.00 0.00 0.00", "S 1.69 -0.97 1.34", "S 0.00 -1.95 -1.34", "S 1.69 0.98 -1.34", "S 0.00 1.95 1.34", "S -1.69 -0.98 1.34", "S -1.69 0.98 -1.34", "Sn -1.80 3.12 0.00", "Sn 1.80 3.12 0.00", "Sn -3.61 0.00 0.00", "Sn 1.80 -3.12 0.00", "Sn 3.61 0.00 0.00", "Sn -1.80 -3.12 0.00"]}], "lowest_neutral_shapes_of_the_search": [{"method": "r²SCAN+rVV10, roughly, in the small cell", "above_the_lowest_eV": 0.0, "net_spin_μB": 2, "structure": "One Os lies on a site of Sn, with 6 S at 2.38 (×3) and 2.40 (×3) Å."}, {"method": "r²SCAN+rVV10, roughly, in the small cell", "above_the_lowest_eV": 1.51, "net_spin_μB": 0, "structure": "One Os lies on a site of Sn, with 6 S at 2.35 (×3), 2.37 (×2) and 2.38 Å. Of the host's atoms, these have drawn together: S–S from 3.66 to 2.08 Å. Of the host's atoms, these have drawn apart: S–Sn from 2.57 to 3.68 Å (×2)."}], "run_times": ["r²SCAN+rVV10 single point in our DFT code (36 atoms): 12 s on 4 vCPUs (AMD EPYC).", "r²SCAN+rVV10 rough relaxations of the search, up to eight in turn, in our DFT code, 16 runs (36 atoms): 77 to 1,104 s each on 4 vCPUs (AMD EPYC 9755).", "relaxations with a learned potential, and not DFT (36 atoms): 2 s on one shared H100.", "r²SCAN+rVV10 single point in our DFT code, 7 runs (108 atoms): 35 to 218 s each on 16 vCPUs (AMD EPYC, AMD EPYC 9755).", "r²SCAN+rVV10 relaxation in our DFT code, 12 runs (108 atoms): 148 to 501 s each on 16 vCPUs (AMD EPYC 9755).", "HSE06 single point in our DFT code (108 atoms): 14 s on one H100.", "HSE06 relaxation in our DFT code, 13 runs (108 atoms): 14 to 42 s each on one H100.", "HSE06 search for a lower electronic state in our DFT code, 7 runs (108 atoms): 27 to 72 s each on one H100.", "r²SCAN+rVV10 search for a lower electronic state in our DFT code, 8 runs (108 atoms): 387 to 3,366 s each on 16 vCPUs (AMD EPYC 9755).", "screened hybrid single point in our DFT code (108 atoms): 28 s on one H200.", "screened hybrid single point with a search for a lower electronic state in our DFT code, 5 runs (108 atoms): 54 to 292 s each on one H100.", "rev-vdW-DF2 single point in our DFT code (108 atoms): 23 s on 16 vCPUs (AMD EPYC).", "rev-vdW-DF2 relaxation with a search for a lower electronic state in our DFT code, 5 runs (108 atoms): 120 to 339 s each on 16 vCPUs (AMD EPYC 9755, Intel Xeon 6975P-C).", "r²SCAN+rVV10 spin–orbit single point in our DFT code (108 atoms): 14 s on one H200.", "r²SCAN+rVV10 spin–orbit single point with a search for a lower electronic state in our DFT code, 5 runs (108 atoms): 19 to 42 s each on one H100."]}